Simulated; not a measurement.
{"formula": "KGa3", "space_group": "I-4m2", "property": "band gap", "method": {"name": "HSE06, without phonons or spin–orbit coupling, but for the values that name the coupling", "program": "dft"}, "notes": ["HSE06's band edges were sought on its k-mesh, at points where the ground state's bands lie at or near their edges, and where its own levels pointed to a narrower gap. So a place that symmetry doesn't fix is usually taken from those bands, and is only rough.", "Coordinates of k are in the reciprocal axes of the conventional cell."], "structure": {"cell": {"a": 6.232, "c": 14.716}, "sites": [["K", "2a", 0, 0, 0], ["K", "4f", 0, 0.5, 0.1264], ["Ga", "2b", 0, 0, 0.5], ["Ga", "8i", 0.2058, 0, 0.2219], ["Ga", "8i", 0.3061, 0, 0.3923]], "relaxed_in": "r²SCAN", "starting_structure": "a measured one from the Crystallography Open Database"}, "values": {"band_gap_eV": 0.56, "gap_type": "indirect", "valence_top_at": "near k = (0.39, 0.39, 0.08)", "conduction_bottom_at": "zone-boundary point k = (0.5, 0.5, 0.5)", "least_direct_gap_eV": 0.67, "least_direct_gap_at": "near k = (0.4, 0.4, 0.25)", "band_gap_with_spin_orbit_eV": 0.55}, "ground_state": {"method": "r²SCAN", "program": "dft", "energy_above_hull_meV_per_atom": 0, "band_gap_eV": 0.42, "magnetic_order": "none"}, "notes_on_the_results": {"notes": ["At their nearest, the two edges' k-points lie 0.24 Å⁻¹ apart.", "The gap with spin–orbit coupling is HSE06's, less the 0.01 eV that the coupling takes from the gap in r²SCAN on this structure."], "on_the_method": {"known_error": "In our tests on 27 semiconductors to which it gave under 1 eV, HSE06 missed the measured gap by 0.2 eV on average."}}, "run_times": {"this_property": ["HSE06 single point with band energies (12 atoms, 75 k-points, bands at 12 k-points): 84 s on 16 vCPUs (AMD EPYC).", "r²SCAN+SOC single point with band energies (12 atoms, 75 k-points, with a search for the band edges over many further k-points): 38 s on 16 vCPUs (AMD EPYC).", "Together these used 33 vCPU-minutes.", "Of these, the runs added for a study of the band edges with spin–orbit coupling (methods run: r²SCAN+SOC) used 10 vCPU-minutes.", "A calculation may also rest on runs that weren't added for it."]}}